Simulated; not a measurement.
{"material": "SrSn₀.₅Ge₀.₅O₃/NaTaO₃ on SrTiO₃(001)", "family": "junctions of perovskite oxides", "design": {"substrate": "SrTiO3", "face": "001", "first": "SrSn0.5Ge0.5O3", "second": "NaTaO3"}, "junction": "SrSn₀.₅Ge₀.₅O₃/NaTaO₃ on SrTiO₃(001)", "structure": "perovskite", "substrate": "SrTiO₃", "face": "(001)", "method": {"program": "dft", "version": "0.2.0 for most permittivities and relaxations of superlattices", "settings": "PAW at 520 eV. Each layer is relaxed in r²SCAN as a strained bulk crystal. Its band edges are those of a dielectric-dependent hybrid, which is PBE0 with its share of exact exchange set once to the inverse of the layer's electronic permittivity in r²SCAN. r²SCAN adds the shifts from a finer k-mesh and from spin–orbit coupling. The potentials at the atoms of an r²SCAN superlattice line up the two layers, whose middles are held while the interfaces relax, and the barriers are the mean of its two interfaces'."}, "check_against_measurements": {"summary": "The barrier for holes was compared with five measured junctions (Schafranek et al., 2011; Treske et al., 2015; Baniecki et al., 2017; Kim et al., 2019; Hoffmann et al., 2026), which are too few for a verdict. Two of the five are photoemission values that their authors think 0.3 and 0.4 eV too small, and two more junctions were left out since laboratories disagree. Its mean error was 0.58 eV in a value, more than the measured values' mean size of 0.34 eV, and 0.43 eV in a change between two junctions, which beats predicting no change (0.73 eV) only through one of the five. Two barriers calculated as 1.1 eV were measured as 0.16 and 0.30 eV, and one calculated as −0.54 eV as 0.15 eV. HSE06, which hadn't been chosen beforehand, did better on the same five, with 0.37 eV in a value and 0.16 eV in a change. The barrier for electrons did worse than predicting no change, with a mean error of 1.2 eV on six junctions, whose values were derived from valence offsets and gaps, or from tunnelling fits that their authors call underestimates (Kim et al., 2017 and 2019; Cho et al., 2021). Alloys and the gaps are unchecked.", "properties": {"barrier for holes": {"bar": "missed, with too few cases, an error in a change of 0.43 eV, against a bar of 0.35 and 0.73 for predicting no change, and an error in a value of 0.58 eV, against a bar of 0.17", "least_change_taken_as_resolved": "0.75 eV"}}, "failed": {"barrier for electrons": "an error in a change of 0.83 eV, against a bar of 0.13 and 0.27 for predicting no change"}}, "warnings": "An alloy is one small ordered cell, the interfaces are undoped, and the atoms don't vibrate. Whether a layer could be grown, or would relax its strain, separate or take another structure, is untested. Each bulk layer keeps a centre of inversion, so a ferroelectric is calculated unpolarised. The superlattice's free planes can polarise. In five junctions with a titanate, barring their moves in the plane changed the r²SCAN line-up by up to 0.05 eV. Relaxed in the DFT code's r²SCAN, eleven alloys' lattice constants lay from 0.1% below to 0.8% above the interpolated ones, so an alloy's strains can be out by that much. Two B cations in equal amounts are in rock-salt order, whose gap may be far from a random alloy's. The layers share an AO plane at one interface and a BO₂ plane at the other, and the barriers are the mean of the two. Those planes leave no charge even where the cations' valences differ, so any electron gas is left out.", "definitions": "The barrier for electrons is the second layer's conduction edge less the first's, and that for holes is the first's valence edge less the second's. Of the four methods, the last is the result, and the only one that the check against measurements speaks of. The substrate only sets the lattice in the plane. Strain is positive under tension, against a lattice that in an alloy is interpolated linearly between calculated ones.", "barriers_from_the_first_layer_into_the_second_eV": {"r²SCAN": {"electrons": 0.772, "holes": 0.38}, "HSE06": {"electrons": 0.925, "holes": 0.239}, "dielectric-dependent hybrid": {"electrons": 0.864, "holes": 0.036}, "that hybrid with spin–orbit coupling": {"electrons": 0.754, "holes": 0.047}}, "calculated_alignment": "between straddling and staggered, as one barrier is under 0.1 eV", "layers": [{"material": "SrSn₀.₅Ge₀.₅O₃", "is_an_ordered_model_of_an_alloy": true, "strains_along_the_cell_vectors_in_the_plane_percent": [-0.49, -0.49], "principal_strains_in_the_plane_percent": [-0.49, -0.49], "strain_along_the_growth_percent": 1.0, "mean_bonds_A": {"Sn–O": 2.048, "Ge–O": 1.902}, "mean_B_O_B_angles_degrees": {"in the plane": 164.4, "across the plane": 179.3}, "electronic_permittivity_r2scan": 4.08, "share_of_exact_exchange": 0.245, "orbitals_of_the_edges_r2scan": {"valence": {"O 2p": 1.0}, "conduction": {"O 2s": 0.229, "O 2p": 0.155, "Sn 5s": 0.331, "Ge 4s": 0.256, "Sr 5s": 0.024}}, "gap_eV": {"r²SCAN": 2.013, "HSE06": 2.984, "dielectric-dependent hybrid": 3.653, "that hybrid with spin–orbit coupling": 3.651}, "structure_before_relaxing_A": {"symbols": ["O", "O", "O", "O", "O", "O", "O", "O", "O", "O", "O", "O", "Sn", "Ge", "Ge", "Sn", "Sr", "Sr", "Sr", "Sr"], "cell": [[5.524, 0.0, 0.0], [0.0, 5.524, 0.0], [0.0, 0.0, 7.872999]], "positions": [[1.2429, 1.5191, -0.196832], [4.0049, 1.2429, 0.196832], [1.5191, 4.2811, -0.196832], [4.2811, 4.0049, 0.196832], [0.276189, 0.0, 1.96825], [2.485811, 2.762, 1.96825], [1.5191, 1.2429, 4.133332], [4.2811, 1.5191, 3.739667], [1.2429, 4.0049, 4.133332], [4.0049, 4.2811, 3.739667], [-0.276189, 0.0, 5.904749], [3.038189, 2.762, 5.904749], [0.0, 0.0, 0.0], [2.762, 2.762, 0.0], [0.0, 0.0, 3.936499], [2.762, 2.762, 3.936499], [2.762, 0.0, 1.96825], [0.0, 2.762, 1.96825], [2.762, 0.0, 5.904749], [0.0, 2.762, 5.904749]]}, "structure_after_relaxing_A": {"symbols": ["O", "O", "O", "O", "O", "O", "O", "O", "O", "O", "O", "O", "Sn", "Ge", "Ge", "Sn", "Sr", "Sr", "Sr", "Sr"], "cell": [[5.524, 0.0, 0.0], [-0.0, 5.524, 0.0], [-0.003951, -0.002507, 7.928769]], "positions": [[1.241344, 1.619969, 7.933882], [3.901539, 1.245351, 0.010094], [1.61851, 4.276142, 7.918675], [4.278705, 3.901524, -0.005113], [0.00197, -0.012518, 2.052809], [2.758054, 2.773264, 1.911576], [1.51473, 1.138271, 3.959271], [4.382486, 1.515396, 3.954291], [1.137563, 4.006097, 3.974478], [4.00532, 4.383222, 3.969498], [5.518079, 0.010011, 5.87596], [2.761995, 2.748229, 6.017193], [-0.0, -0.0, 0.0], [2.762, 2.762, 0.0], [-0.001975, -0.001254, 3.964385], [2.760025, 2.760746, 3.964385], [2.760779, -0.001565, 1.982327], [-0.000754, 2.762312, 1.982058], [2.75927, -0.000942, 5.946442], [-0.003197, 2.759181, 5.946711]]}}, {"material": "NaTaO₃", "is_an_ordered_model_of_an_alloy": false, "strains_along_the_cell_vectors_in_the_plane_percent": [0.62, 0.62], "principal_strains_in_the_plane_percent": [0.62, 0.62], "strain_along_the_growth_percent": -0.06, "mean_bonds_A": {"Ta–O": 1.984}, "mean_B_O_B_angles_degrees": {"in the plane": 158.7, "across the plane": 157.6}, "electronic_permittivity_r2scan": 4.75, "share_of_exact_exchange": 0.211, "orbitals_of_the_edges_r2scan": {"valence": {"O 2p": 0.993}, "conduction": {"O 2p": 0.014, "Ta 5d": 0.986}}, "gap_eV": {"r²SCAN": 3.165, "HSE06": 4.148, "dielectric-dependent hybrid": 4.553, "that hybrid with spin–orbit coupling": 4.452}, "structure_before_relaxing_A": {"symbols": ["O", "O", "O", "O", "O", "O", "O", "O", "O", "O", "O", "O", "Ta", "Ta", "Ta", "Ta", "Na", "Na", "Na", "Na"], "cell": [[5.524, 0.0, 0.0], [0.0, 5.524, 0.0], [0.0, 0.0, 7.736289]], "positions": [[1.2429, 1.5191, -0.193383], [4.0049, 1.2429, 0.193383], [1.5191, 4.2811, -0.193383], [4.2811, 4.0049, 0.193383], [0.276234, 0.0, 1.934072], [2.485766, 2.762, 1.934072], [1.2429, 1.5191, 4.061527], [4.0049, 1.2429, 3.674761], [1.5191, 4.2811, 4.061527], [4.2811, 4.0049, 3.674761], [-0.276234, 0.0, 5.802216], [3.038234, 2.762, 5.802216], [0.0, 0.0, 0.0], [2.762, 2.762, 0.0], [0.0, 0.0, 3.868144], [2.762, 2.762, 3.868144], [2.762, 0.0, 1.934072], [0.0, 2.762, 1.934072], [2.762, 0.0, 5.802216], [0.0, 2.762, 5.802216]]}, "structure_after_relaxing_A": {"symbols": ["O", "O", "O", "O", "O", "O", "O", "O", "O", "O", "O", "O", "Ta", "Ta", "Ta", "Ta", "Na", "Na", "Na", "Na"], "cell": [[5.524, 0.0, 0.0], [0.0, 5.524, 0.0], [0.0, 0.0, 7.760217]], "positions": [[1.204579, 1.555827, 7.489258], [3.966579, 1.206173, 0.270959], [1.557421, 4.317827, 7.489258], [4.319421, 3.968173, 0.270959], [0.378922, 0.065236, 1.940054], [2.383078, 2.827236, 1.940054], [1.204579, 1.555827, 4.151068], [3.966579, 1.206173, 3.609149], [1.557421, 4.317827, 4.151068], [4.319421, 3.968173, 3.609149], [5.145078, -0.065236, 5.820163], [3.140922, 2.696764, 5.820163], [0.0, 0.0, 0.0], [2.762, 2.762, 0.0], [0.0, 0.0, 3.880108], [2.762, 2.762, 3.880108], [2.784828, -0.115817, 1.940054], [-0.022828, 2.646183, 1.940054], [2.739172, 0.115817, 5.820163], [0.022828, 2.877817, 5.820163]]}}], "superlattice": {"thicknesses_A": {"NaTaO₃": 21.3, "SrSn₀.₅Ge₀.₅O₃": 25.8}, "atoms_held": [1, 3, 6, 8, 11, 14, 17, 20, 23, 26, 29, 31, 34, 36, 39, 42, 45, 48, 51, 53, 56, 59, 63, 66, 70, 73, 76, 79, 82, 85, 89, 92, 95, 98, 102, 105, 108, 111, 115, 118], "structure_before_relaxing_A": {"symbols": ["O", "O", "O", "O", "O", "O", "O", "O", "O", "O", "O", "O", "O", "O", "O", "O", "O", "O", "O", "O", "O", "O", "O", "O", "O", "O", "O", "O", "O", "O", "O", "O", "O", "Ta", "Ta", "Ta", "Ta", "Ta", "Ta", "Ta", "Ta", "Ta", "Ta", "Ta", "Na", "Na", "Na", "Na", "Na", "Na", "Na", "Na", "Na", "Na", "Na", "O", "O", "O", "O", "O", "O", "O", "O", "O", "O", "O", "O", "O", "O", "O", "O", "O", "O", "O", "O", "O", "O", "O", "O", "O", "O", "O", "O", "O", "O", "O", "O", "O", "O", "O", "O", "O", "O", "O", "Sn", "Sn", "Sn", "Ge", "Ge", "Ge", "Ge", "Ge", "Ge", "Ge", "Sn", "Sn", "Sn", "Sr", "Sr", "Sr", "Sr", "Sr", "Sr", "Sr", "Sr", "Sr", "Sr", "Sr", "Sr", "Sr"], "cell": [[5.524, 0.0, 0.0], [0.0, 5.524, 0.0], [-0.012841, -0.008148, 47.109096]], "positions": [[1.191738, 1.547679, 46.838137], [1.204579, 1.555827, 7.489258], [1.204579, 1.555827, 15.249475], [3.966579, 1.206173, 8.031176], [3.966579, 1.206173, 15.791393], [1.54458, 4.309679, 46.838137], [1.557421, 4.317827, 7.489258], [1.557421, 4.317827, 15.249475], [4.319421, 3.968173, 8.031176], [4.319421, 3.968173, 15.791393], [0.378922, 0.065236, 1.940054], [0.378922, 0.065236, 9.700271], [0.378922, 0.065236, 17.460488], [2.383078, 2.827236, 1.940054], [2.383078, 2.827236, 9.700271], [2.383078, 2.827236, 17.460488], [1.204579, 1.555827, 4.151068], [1.204579, 1.555827, 11.911285], [1.204579, 1.555827, 19.671502], [3.966579, 1.206173, 3.609149], [3.966579, 1.206173, 11.369366], [3.966579, 1.206173, 19.129583], [1.557421, 4.317827, 4.151068], [1.557421, 4.317827, 11.911285], [1.557421, 4.317827, 19.671502], [4.319421, 3.968173, 3.609149], [4.319421, 3.968173, 11.369366], [4.319421, 3.968173, 19.129583], [5.145078, 5.458764, 5.820163], [5.145078, 5.458764, 13.58038], [3.140922, 2.696764, 5.820163], [3.140922, 2.696764, 13.58038], [3.140922, 2.696764, 21.340597], [0.0, 0.0, 0.0], [0.0, 0.0, 7.760217], [0.0, 0.0, 15.520434], [2.762, 2.762, 7.760217], [2.762, 2.762, 15.520434], [0.0, 0.0, 3.880108], [0.0, 0.0, 11.640325], [0.0, 0.0, 19.400542], [2.762, 2.762, 3.880108], [2.762, 2.762, 11.640325], [2.762, 2.762, 19.400542], [2.784828, 5.408183, 1.940054], [2.784828, 5.408183, 9.700271], [2.784828, 5.408183, 17.460488], [5.501172, 2.646183, 1.940054], [5.501172, 2.646183, 9.700271], [5.501172, 2.646183, 17.460488], [2.739172, 0.115817, 5.820163], [2.739172, 0.115817, 13.58038], [0.022828, 2.877817, 5.820163], [0.022828, 2.877817, 13.58038], [0.022828, 2.877817, 21.340597], [1.244307, 1.621849, 23.327902], [1.240356, 1.619342, 31.256671], [1.236405, 1.616835, 39.18544], [3.900551, 1.244724, 23.332883], [3.8966, 1.242217, 31.261652], [3.892649, 1.23971, 39.190421], [3.901539, 1.245351, 0.010094], [1.621473, 4.278022, 23.312695], [1.617522, 4.275515, 31.241464], [1.613571, 4.273008, 39.170233], [4.277717, 3.900897, 23.317676], [4.273766, 3.89839, 31.246445], [4.269815, 3.895883, 39.175214], [4.265864, 3.893376, 47.103983], [0.000982, 5.510855, 25.375598], [-0.002969, 5.508348, 33.304367], [-0.00692, 5.505841, 41.233136], [2.757066, 2.772637, 25.234365], [2.753115, 2.77013, 33.163134], [2.749164, 2.767623, 41.091903], [1.513742, 1.137644, 27.28206], [1.509791, 1.135137, 35.210829], [1.50584, 1.13263, 43.139598], [4.381498, 1.514769, 27.27708], [4.377547, 1.512262, 35.205849], [4.373596, 1.509755, 43.134618], [1.136575, 4.00547, 27.297267], [1.132624, 4.002963, 35.226036], [1.128673, 4.000456, 43.154805], [4.004332, 4.382595, 27.292287], [4.000381, 4.380088, 35.221056], [3.99643, 4.377581, 43.149825], [-0.002958, 0.011891, 21.26998], [-0.006909, 0.009384, 29.198749], [5.51314, 0.006877, 37.127518], [5.509189, 0.00437, 45.056287], [2.761007, 2.747602, 29.339982], [2.757056, 2.745095, 37.268751], [2.753105, 2.742588, 45.19752], [-0.000988, -0.000627, 23.322789], [-0.004939, -0.003134, 31.251558], [-0.00889, -0.005641, 39.180327], [2.761012, 2.761373, 23.322789], [2.757061, 2.758866, 31.251558], [2.75311, 2.756359, 39.180327], [2.762, 2.762, -0.0], [-0.002963, -0.001881, 27.287174], [-0.006914, -0.004388, 35.215943], [-0.010865, -0.006895, 43.144712], [2.759037, 2.760119, 27.287174], [2.755086, 2.757612, 35.215943], [2.751135, 2.755105, 43.144712], [2.759791, -0.002192, 25.305116], [2.75584, -0.004699, 33.233885], [2.751889, 5.516794, 41.162654], [-0.001742, 2.761685, 25.304847], [-0.005693, 2.759178, 33.233616], [-0.009644, 2.756671, 41.162385], [2.762233, 0.000938, 21.340462], [2.758282, -0.001569, 29.269231], [2.754331, -0.004076, 37.198], [2.75038, -0.006583, 45.126769], [-0.004185, 2.758554, 29.2695], [-0.008136, 2.756047, 37.198269], [-0.012087, 2.75354, 45.127038]]}, "structure_after_relaxing_A": {"symbols": ["O", "O", "O", "O", "O", "O", "O", "O", "O", "O", "O", "O", "O", "O", "O", "O", "O", "O", "O", "O", "O", "O", "O", "O", "O", "O", "O", "O", "O", "O", "O", "O", "O", "Ta", "Ta", "Ta", "Ta", "Ta", "Ta", "Ta", "Ta", "Ta", "Ta", "Ta", "Na", "Na", "Na", "Na", "Na", "Na", "Na", "Na", "Na", "Na", "Na", "O", "O", "O", "O", "O", "O", "O", "O", "O", "O", "O", "O", "O", "O", "O", "O", "O", "O", "O", "O", "O", "O", "O", "O", "O", "O", "O", "O", "O", "O", "O", "O", "O", "O", "O", "O", "O", "O", "O", "Sn", "Sn", "Sn", "Ge", "Ge", "Ge", "Ge", "Ge", "Ge", "Ge", "Sn", "Sn", "Sn", "Sr", "Sr", "Sr", "Sr", "Sr", "Sr", "Sr", "Sr", "Sr", "Sr", "Sr", "Sr", "Sr"], "cell": [[5.524, 0.0, 0.0], [0.0, 5.524, 0.0], [-0.012841, -0.008148, 47.109096]], "positions": [[1.363187, 1.413856, 46.931039], [1.204579, 1.555827, 7.489258], [1.191646, 1.566447, 15.244112], [3.966579, 1.206173, 8.031176], [3.944031, 1.184532, 15.763073], [1.401244, 4.125456, 46.929645], [1.557421, 4.317827, 7.489258], [1.562171, 4.325815, 15.288305], [4.319421, 3.968173, 8.031176], [4.332924, 3.956263, 15.790064], [0.263052, 0.013918, 1.927361], [0.378922, 0.065236, 9.700271], [0.33286, 0.130271, 17.455284], [2.515479, 2.779495, 1.875289], [2.383078, 2.827236, 9.700271], [2.428923, 2.773833, 17.469759], [1.176888, 1.548834, 4.079114], [1.204579, 1.555827, 11.911285], [1.188979, 1.592618, 19.67498], [3.916742, 1.127978, 3.648012], [3.966579, 1.206173, 11.369366], [3.928346, 1.172663, 19.256851], [1.571944, 4.311051, 4.078633], [1.557421, 4.317827, 11.911285], [1.631413, 4.39619, 19.53237], [4.369053, 3.89719, 3.646943], [4.319421, 3.968173, 11.369366], [4.355684, 3.948753, 19.1518], [5.16145, 5.442719, 5.82186], [5.145078, 5.458764, 13.58038], [3.096767, 2.687569, 5.802184], [3.140922, 2.696764, 13.58038], [2.998699, 2.822776, 21.382669], [-0.003103, -0.009393, 0.026779], [0.0, -0.0, 7.760217], [-0.00595, 0.013538, 15.50571], [2.762, 2.762, 7.760217], [2.769281, 2.7655, 15.529066], [-0.019728, 0.020697, 3.897859], [-0.0, 0.0, 11.640325], [-0.009927, -0.011583, 19.381079], [2.779497, 2.7832, 3.82012], [2.762, 2.762, 11.640325], [2.740399, 2.770091, 19.443692], [2.739664, 5.48727, 1.862914], [2.784828, 5.408183, 9.700271], [2.75643, 5.431864, 17.449723], [5.537294, 2.725474, 1.863372], [5.501172, 2.646183, 9.700271], [5.522654, 2.65481, 17.449193], [2.733823, 0.129449, 5.788896], [2.739172, 0.115817, 13.58038], [0.025407, 2.882739, 5.790622], [0.022828, 2.877817, 13.58038], [-0.027603, 2.832457, 21.569615], [1.31205, 1.573781, 23.140065], [1.240356, 1.619342, 31.256671], [1.224172, 1.62688, 39.176986], [3.944088, 1.311332, 23.437742], [3.8966, 1.242217, 31.261652], [3.885977, 1.241574, 39.224321], [4.089008, 1.374747, 0.082804], [1.572595, 4.24176, 23.275065], [1.617522, 4.275515, 31.241464], [1.616144, 4.281785, 39.162578], [4.184406, 3.99557, 23.522837], [4.273766, 3.89839, 31.246445], [4.264911, 3.896682, 39.210359], [4.121684, 4.088919, 47.188828], [0.128793, 5.572227, 25.388086], [-0.002969, 5.508348, 33.304367], [0.066163, 5.503484, 41.252048], [2.595067, 2.710905, 25.248337], [2.753115, 2.77013, 33.163134], [2.68402, 2.764593, 41.115384], [1.510966, 1.137131, 27.38612], [1.509791, 1.135137, 35.210829], [1.482112, 1.146814, 43.24806], [4.371178, 1.502304, 27.246709], [4.377547, 1.512262, 35.205849], [4.359657, 1.498299, 43.09971], [1.140542, 4.009652, 27.335022], [1.132624, 4.002963, 35.226036], [1.136114, 4.01635, 43.254265], [4.021758, 4.363321, 27.214367], [4.000381, 4.380088, 35.221056], [4.000276, 4.369865, 43.107922], [-0.209227, -0.116027, 21.320841], [-0.070352, -0.011647, 29.203022], [5.51314, 0.006877, 37.127518], [5.383355, -0.001552, 45.096495], [2.793732, 2.765581, 29.343279], [2.757056, 2.745095, 37.268751], [2.903018, 2.750945, 45.225679], [-0.00941, 0.013182, 23.351281], [-0.004939, -0.003134, 31.251558], [-0.009911, -0.002458, 39.189012], [2.76536, 2.782275, 23.345194], [2.757061, 2.758866, 31.251558], [2.741431, 2.759794, 39.189603], [2.740245, 2.751249, 0.029722], [0.009191, -0.000684, 27.295064], [-0.006914, -0.004388, 35.215943], [-0.025597, -0.007334, 43.168165], [2.751294, 2.753211, 27.290278], [2.755086, 2.757612, 35.215943], [2.749721, 2.754641, 43.173348], [2.75665, -0.002757, 25.321546], [2.75584, -0.004699, 33.233885], [2.739806, 5.526995, 41.183243], [-0.000897, 2.763123, 25.295543], [-0.005693, 2.759178, 33.233616], [-0.012125, 2.768248, 41.182564], [2.739559, 0.077042, 21.497792], [2.77451, -0.020528, 29.272001], [2.754331, -0.004076, 37.198], [2.745808, -0.025196, 45.165261], [-0.006765, 2.747351, 29.265148], [-0.008136, 2.756047, 37.198269], [-0.024757, 2.734106, 45.163001]]}}, "run_times": ["r²SCAN relaxation of a strained layer in the DFT code, 4 runs (20 atoms): 19 to 66 s each on 16 vCPUs (AMD EPYC).", "r²SCAN bands and permittivity of a strained layer in the DFT code, 2 runs (20 atoms): 45 to 102 s each on 16 vCPUs (AMD EPYC).", "r²SCAN, HSE06, dielectric-dependent hybrid and spin–orbit levels of a strained layer in the DFT code, 2 runs (20 atoms): 133 to 418 s each on 16 vCPUs (AMD EPYC, Intel Xeon).", "r²SCAN relaxation of the superlattice (120 atoms): 213 s on 16 vCPUs (AMD EPYC)."]}